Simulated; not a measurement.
{"formula": "K2NaTlF6", "space_group": "Fm-3m", "property": "effective masses", "method": {"name": "r²SCAN without spin–orbit coupling or phonons, as the bare bands' conductivity masses, averaged over each edge's carriers at 300 K", "program": "The DFT code and BoltzTraP2 26.3.1", "known_error": "We have no test on bands as narrow as its holes', whose masses depend strongly on the functional, and whose real carriers often hop as small polarons, while in our tests the electrons' masses of 12 semiconductors were 8% off HSE06's."}, "notes": ["The distance to the next band is the least at one k-point, among the states within 0.1 eV of the edge.", "Spin–orbit coupling on its heavy atoms can change the masses markedly.", "The remaining notes are on the crystal's structure and ground state.", "A real form can lie above another if it is made at high pressure or temperature. DFT can also misrank two forms, as r²SCAN puts rutile above anatase, and hcp Co above bcc.", "The gap of a halide in r²SCAN is typically 25 to 35% too narrow, by our tests."], "structure": {"cell": {"a": 8.694}, "sites": [["K", "8c", 0.25, 0.25, 0.25], ["Na", "4a", 0, 0, 0], ["Tl", "4b", 0.5, 0.5, 0.5], ["F", "24e", 0.2525, 0, 0]], "relaxed_in": "r²SCAN", "starting_structure": "a calculated one from the Materials Project"}, "values": {"electron_mass_mₑ": 0.78, "electron_density_of_states_mass_mₑ": 0.76, "effective_density_of_conduction_states_at_300_K_per_cm3": 1.7e+19, "conduction_bottom_at": "Γ", "distance_to_the_next_conduction_band_eV": 4.48, "hole_mass_mₑ": 17, "hole_density_of_states_mass_mₑ": 34, "effective_density_of_valence_states_at_300_K_per_cm3": 5e+21, "valence_top_at": "Γ", "distance_to_the_next_valence_band_eV": 0.0}, "ground_state": {"method": "r²SCAN", "program": "dft", "energy_above_hull_meV_per_atom": 21, "magnetic_order": "none"}, "notes_on_the_results": {"notes": ["Two bands meet at the valence top.", "The remaining notes are on the crystal's structure and ground state.", "Another structure of this formula, one from Alexandria in space group P2_1/c, lies 21 meV per atom below the crystal."]}, "run_times": {"this_property": ["r²SCAN single point with band energies, 4 runs (10 atoms, 4×4×4 k-mesh): from 5 s (bands at 1 k-point) to 18 s (bands at 102 k-points) on 4 vCPUs (AMD EPYC), summing to 43 s.", "r²SCAN single point with band energies, 2 runs (10 atoms, 4×4×4 k-mesh, bands at 320 k-points): 10 to 11 s each on 16 vCPUs (AMD EPYC).", "BoltzTraP2, band interpolation and Boltzmann transport (10 atoms, 6 bands, 187 irreducible k-points): 7 s on 4 vCPUs (Intel Xeon).", "Together these used 8.9 vCPU-minutes."]}}